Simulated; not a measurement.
{"formula": "SiSe2", "space_group": "I-42d", "property": "point defect", "of": {"defect": "N on Se's site"}, "method": {"name": "r²SCAN+rVV10 supercell at one k-point, searched from several starting structures in PBEsol, corrected for its size, and set against HSE06's band edges", "program": "VASP 6.6.1, with our DFT code for the band edges and the permittivity, and pydefect 0.10.1 for the correction", "known_error": "Twenty-four acceptors' levels were 0.26 eV from measured ones on average, and mostly too deep, and localised holes were up to 0.8 eV too deep; formation energies were 0.5 eV off for Schottky and Frenkel pairs, nearly all in halides, and a like calculation of neutral oxygen vacancies was 0.8 eV off."}, "notes": ["Charges from +1 to −1 were calculated, in a supercell of 48 atoms whose images lie 11.6 Å apart. There, at one mean-value k-point, away from Γ, VASP relaxed eight defect structures with PBEsol, and then, with r²SCAN+rVV10, the best at each charge that the defect held. A relaxation stops, often at its first step in the second functional, once it is predicted to gain under 4 meV more in the first or 8 meV in the second, and that gain is counted. One that runs out of steps may have up to 50 meV left. The size correction (after Kumagai and Oba) uses a static permittivity of 7.8 to 8.6 by axis.", "The remaining notes are on the crystal's structure and ground state.", "The gap in r²SCAN+rVV10 is typically 20 to 30% too narrow, by our tests."], "caution": "Some of these results are doubtful; see the notes after them.", "values": {"host_band_gap_eV": 3.27, "stable_charges": [0, -1], "further_charges_may_be_stable": true, "transition_levels": [{"charges": "0/-1", "above_valence_band_eV": 0.57, "below_conduction_band_eV": 2.71, "kind": "hole localised at the defect"}], "formation_energy_with_fermi_level_at_valence_band_top_eV": {"0": 2.54, "-1": 3.1}, "formation_energy_with_fermi_level_in_mid_gap_eV": 1.46, "growth_for_these_energies": {"favours_the_defect": "most", "chemical_potentials_from_elements_at_0_K_eV": {"N": -1.23, "Se": 0.0}, "in_equilibrium_with": ["elemental Se", "solid Si₃N₄ from the Materials Project"]}, "unpaired_electrons": {"0": 1, "-1": 0}, "capture_of_a_carrier": {"charge_before": 0, "captures": "electron", "zero_phonon_line_eV": 2.71, "relaxation_energy_eV": 0.36, "mean_phonon_energy_meV": 37, "huang_rhys_factor": 9.7, "classical_barrier_to_nonradiative_capture_eV": 3.82, "emission_peak_if_radiative_eV": 2.35, "emission_width_at_300_K_eV": 0.35}}, "structure": {"cell": {"a": 5.784, "c": 9.17}, "sites": [["Si", "4a", 0, 0, 0], ["Se", "8d", 0.2334, 0.25, 0.125]], "relaxed_in": "r²SCAN+rVV10", "starting_structure": "a calculated one from the Alexandria database"}, "ground_state": {"method": "r²SCAN+rVV10", "program": "our DFT code", "energy_above_hull_meV_per_atom": 0, "magnetic_order": "none"}, "notes_on_the_results": {"notes": ["Aligned by the mean electrostatic potential, HSE06's valence-band top lies 0.31 eV below r²SCAN+rVV10's, and its conduction-band bottom 0.22 eV above r²SCAN+rVV10's, whose gap is 2.74 eV with the supercell's settings. Unless it is said below, a deep level stays put while those edges move, so its depth changes by that edge's shift.", "At the level (0/−1) the hole is localised on a pair of Se that were 3.86 Å apart. Its energy is taken from the orbital that it empties, in the distorted cell with that orbital filled, since r²SCAN would spread it out, and moves with the valence-band top from r²SCAN to HSE06. It isn't known whether the defect can turn positive, since no starting structure put a second hole into the first one's distortion.", "At a charge of −1, it has 2 Si at 1.65 Å, where Se had 2 Si at 2.29 Å, and lies 0.7 Å off the site. At a charge of 0 the defect has the localised hole. It is shared by two Se, which close from 3.86 to 3.57 Å and hold 45% and 26% of its orbital.", "At a charge of 0 the defect can capture an electron from the conduction-band bottom, which frees 2.71 eV. The atoms then move, by 3.3 amu^½ Å in mass-weighted distance, and give 0.36 eV to phonons, so the emission peaks at 2.35 eV. Of that relaxation, 0.08 eV is the correction for the cell's size, mostly for the ions' polarisation beyond it. The motion and its forces are only those within the cell. By the forces that set off that motion, the phonons' mean energy is 37 meV, and so the Huang–Rhys factor is 9.7. That makes the band 0.27 eV wide at half its height in the cold, and 0.35 eV at 300 K. The two states' parabolas cross 3.8 eV up, which is the classical barrier to capture without light. Any error in HSE06's gap passes into these energies. Stiff modes rule the phonons' mean energy, so the Huang–Rhys factor is a lower bound. In our tests in GaN, this method's emission peaks were 0.15 to 0.9 eV too low.", "N₂ is taken as no richer than at 1000 K and 1 bar, and all else is at 0 K. With the Fermi level less than 0.17 eV below the conduction-band bottom its energy is below zero, so it would form until it had pushed the Fermi level back.", "Only the nearest neighbours are listed, so longer bonds may be left out. HSE06 often makes so wide a gap too narrow, by a few tenths of an eV or, in the widest, by over 2 eV, so levels may lie further from one edge or both than is given, and one just inside the true gap may be missed. The edges' error also passes into the formation energies of charged states, and of those with a shallow or localised carrier.", "Another form of this crystal is 4 meV per atom lower, so this one may be unstable to a distortion that this supercell can't hold."]}, "run_times": {"this_property": ["Our DFT code, r²SCAN single point, 2 runs (6 atoms): 6 s (75 k-points) and 8 s (245 k-points) on 4 vCPUs (AMD EPYC).", "Our DFT code, r²SCAN single point with band energies, 3 runs (6 atoms, 75 k-points): from 7 s (bands at 17 k-points) to 12 s (bands at 60 k-points) on 4 vCPUs (AMD EPYC), summing to 27 s.", "Our DFT code, HSE06 single point with band energies (6 atoms, 75 k-points, bands at 4 k-points): 46 s on 16 vCPUs (Intel Xeon).", "Our DFT code, r²SCAN single point with band energies (6 atoms, 5×5×5 k-mesh, bands at 4 k-points): 12 s on 4 vCPUs (Intel Xeon).", "Our DFT code, r²SCAN DFPT Γ-point phonons, permittivity and Born charges with their ground state (6 atoms, 5×5×5 k-mesh, further k-points of its own for the field's response): 9 s on 16 vCPUs (AMD EPYC).", "pydefect, finite-size charge corrections, 16 runs: 2 to 4 s each on 4 vCPUs (AMD EPYC), summing to 44 s.", "Its runs, timed or not, include those on the perfect crystal, and any on an element, but not those behind its hull of competing phases."]}}